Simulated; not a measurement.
{"material": "amorphous Hf₆₄Si₃₀Ti₆ oxide", "nominal_atomic_percent": {"Hf": 21.33, "O": 66.67, "Si": 10.0, "Ti": 2.0}, "how_its_cells_were_made": "The learned potential PET-MAD-S 1.6 cooled 6 melts of about 100 atoms (starting temperature 4200 to 4400 K) at 92 to 97 K/ps, with its pressure corrected to DFT's, to 45% of their starting temperature, and then to 300 K in a few ps. VASP, in r²SCAN+rVV10 without spin, then relaxed each glass's atoms and volume at 0 K. Springs kept the hot anions from pairing. So fast a quench leaves more disorder than a real glass has, and the composition may really crystallise or unmix.", "cell": "Number 3 of 6. One cell's values scatter about the glass's.", "atoms_in_the_cell": {"Hf": 22, "O": 68, "Si": 10, "Ti": 2}, "structure": {"method": "A learned potential's quench, last relaxed in r²SCAN+rVV10 by our DFT code.", "cubic_cell_side_angstrom": 11.015, "positions_angstrom": {"Hf": [[4.91, 8.18, 1.86], [8.69, 1.04, 3.54], [2.74, 0.09, 6.85], [5.86, 4.7, 0.07], [0.97, 2.51, 3.47], [6.73, 1.81, 0.85], [3.9, 0.17, 3.39], [8.82, 5.48, 6.61], [0.97, 10.25, 2.52], [7.93, 6.64, 1.52], [2.85, 5.75, 2.23], [10.61, 0.26, 6.15], [0.12, 8.07, 7.31], [9.39, 6.53, 9.73], [9.28, 8.33, 4.64], [3.54, 2.61, 1.12], [0.48, 4.27, 11.01], [0.96, 5.59, 4.95], [10.94, 7.33, 1.96], [7.23, 2.13, 6.47], [9.92, 1.3, 0.39], [1.98, 7.73, 10.45]], "O": [[2.01, 2.79, 10.62], [10.17, 0.25, 2.12], [2.84, 9.61, 2.92], [0.5, 0.5, 4.45], [0.36, 1.84, 7.13], [3.92, 4.64, 0.88], [6.2, 3.6, 2.01], [9.97, 2.54, 3.85], [9.89, 5.17, 1.1], [1.16, 9.92, 6.91], [2.15, 1.1, 2.45], [10.9, 8.92, 3.5], [5.82, 3.38, 7.21], [8.16, 0.83, 10.78], [4.92, 9.78, 0.66], [9.98, 3.01, 10.12], [1.58, 6.57, 6.88], [9.47, 7.62, 0.46], [0.56, 0.61, 10.4], [5.44, 9.74, 3.44], [8.37, 2.25, 8.1], [7.73, 7.26, 5.56], [4.16, 9.85, 7.03], [8.13, 9.93, 4.03], [2.62, 6.24, 9.29], [1.28, 6.02, 0.83], [5.12, 2.63, 10.89], [1.34, 6.74, 3.32], [3.37, 7.38, 0.94], [8.53, 2.4, 1.84], [10.61, 4.47, 6.5], [0.33, 8.07, 9.25], [9.23, 7.13, 3.04], [1.79, 4.08, 7.83], [5.25, 5.02, 9.3], [3.97, 5.35, 7.14], [4.82, 1.38, 2.12], [7.91, 4.07, 5.58], [9.31, 7.2, 7.87], [11.01, 4.62, 3.49], [3.33, 0.85, 5.14], [8.66, 4.76, 8.53], [3.05, 9.25, 9.8], [2.54, 1.14, 8.49], [0.92, 8.83, 1.03], [8.06, 4.96, 2.94], [6.95, 2.09, 4.28], [5.48, 4.93, 4.54], [7.22, 0.25, 2.18], [5.31, 10.54, 9.23], [2.4, 3.73, 2.56], [7.67, 5.92, 10.68], [10.97, 5.43, 9.57], [4.26, 6.9, 3.3], [0.03, 2.85, 1.51], [7.42, 3.36, 10.46], [5.9, 6.46, 1.3], [6.32, 0.39, 6.93], [10.4, 6.84, 5.57], [5.02, 7.33, 5.67], [7.08, 8.52, 2.01], [6.44, 8.74, 7.45], [1.46, 3.39, 5.29], [2.96, 5.47, 4.73], [8.86, 0.98, 5.62], [6.56, 5.98, 7.29], [3.26, 0.6, 10.85], [9.84, 9.38, 6.3]], "Si": [[5.63, 10.16, 7.66], [6.4, 7.42, 6.51], [4.16, 10.28, 10.36], [6.96, 9.86, 2.9], [5.4, 4.83, 7.74], [8.56, 3.3, 9.3], [1.98, 1.25, 9.99], [2.5, 5.57, 7.85], [4.42, 6.14, 4.74], [0.76, 3.36, 6.78]], "Ti": [[9.6, 3.95, 2.49], [6.74, 3.89, 3.76]]}}, "density": {"method": "The volume that VASP's r²SCAN+rVV10 gave after the learned potential's quench.", "known_error": "It was 4% from the measured density (root mean square) in 45 oxide glasses and dense films.", "g_per_cm3": 6.7}, "thermal_conductivity": {"method": "Calculated by the harmonic theory of Allen and Feldman, in r²SCAN+rVV10 without spin, by our plane-wave PAW DFT code. That relaxed the cell's atoms again at its volume, to 0.003 eV/Å, and found its force constants by perturbation theory, at 500 eV and Γ. They were interpolated to 4×4×4 wavevectors, with the long-ranged forces of the Born charges. A mode's diffusivity sums its couplings to the others by the heat flux, and we gave that sum's delta function a Gaussian's standard deviation of 1.2 meV, which is four spacings of the lower half of the modes. The modes have Bose–Einstein statistics, and the structure is frozen at every temperature. Anharmonicity, the long free paths of sound waves, any electrons' heat and a film's interfaces are left out.", "known_error": "It usually reads low, and it failed its check on films. For about 55 bulk oxide glasses at room temperature, it gave a median 0.8 of the measured value, and 0.65 to 1.1 for eight in ten. About a quarter of those were measured as diffusivities, which we multiplied by our own heat capacities. For 19 oxide and nitride films the median was 0.8 too, but that range was 0.5 to 1.6, and it predicted the changes between one laboratory's films no better than assuming none. In–Zn and In–Ga–Zn oxides read 0.45 to 0.75, and no oxide of Hf or Zr could be checked. Other temperatures are nearly unchecked, and the cold values can be much lower still, as Si₃N₄'s was at 100 K.", "at_300_k_w_per_m_k": 0.681, "along_x_y_and_z_at_300_k_w_per_m_k": [0.724, 0.679, 0.64], "by_temperature_w_per_m_k": {"100 K": 0.327, "150 K": 0.454, "200 K": 0.553, "250 K": 0.626, "300 K": 0.681, "400 K": 0.753, "500 K": 0.795, "600 K": 0.822}}, "dielectric_response": {"method": "Perturbation theory in r²SCAN+rVV10 by our DFT code, on a shifted 2×2×2 mesh, with the ions' part from the harmonic modes at Γ. One soft mode can dominate that part in a cell.", "known_error": "These weren't themselves checked against measurements. In 356 oxide cells both constants were a median 2% above those of a method in VASP, whose static constant erred by about 25% against measured oxides. That one was 1.6 to 1.8 times too high for five of nine films with much La or Zr, and only 0.4 to 0.6 of the four highest measured constants, those of Nb₂O₅, SrTa₂O₆, LaLuO₃ and a bismuth borate.", "electronic_dielectric_constant": 3.56, "static_dielectric_constant": 11.7, "mean_born_charges_e": {"Hf": 4.71, "O": -2.2, "Si": 3.71, "Ti": 4.34}}, "run_times": ["r²SCAN+rVV10 relaxation, perturbation theory with a field and Allen–Feldman sums in our DFT code (102 atoms): 804 s on 16 vCPUs (Intel Xeon)."]}